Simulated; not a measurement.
{"formula": "SrMg4Pd2", "space_group": "P4_2/mnm", "property": "plasma frequency and Fermi velocity", "method": {"name": "r²SCAN", "program": "The DFT code and BoltzTraP2 26.3.1", "known_error": "In our tests on 28 metals, its plasma frequencies missed the measured ones by 13% in the median and were mostly too high, most of all in the magnets Fe and FeSn, at 1.7 and 2.6 times the measured."}, "notes": ["BoltzTraP2 interpolated the bands from 3102 irreducible k-points. The sums over the Fermi surface are at 300 K, without spin–orbit coupling. The plasma frequency is Drude's, unscreened. All electrons are taken to have one mean free path λ, which isn't calculated. Correlations that make electrons heavier are left out."], "structure": {"cell": {"a": 8.321, "c": 4.426}, "sites": [["Sr", "2a", 0, 0, 0], ["Mg", "8i", 0.162, 0.5882, 0], ["Pd", "4f", 0.2716, 0.2716, 0]], "relaxed_in": "r²SCAN", "starting_structure": "a calculated one from the Alexandria database"}, "values": {"plasma_frequency_eV": 5.14, "rms_fermi_velocity_1e5_m_per_s": 6.9, "resistivity_times_mean_free_path_1e-16_ohm_m2": 14.0, "lowest_plasma_frequency_eV": 4.86, "highest_plasma_frequency_eV": 5.67, "resistivity_times_mean_free_path_along_best_axis_1e-16_ohm_m2": 11.8, "resistivity_times_mean_free_path_along_worst_axis_1e-16_ohm_m2": 15.5}, "ground_state": {"method": "r²SCAN", "program": "dft", "energy_above_hull_meV_per_atom": 5, "magnetic_order": "none"}, "notes_on_the_results": {"notes": ["The plasma frequency is 4.86 eV in the ab plane and 5.67 along c, with a root mean square of 5.14. On their own k-mesh, these sums have 0.46 states per eV and atom at the Fermi level.", "The resistivity times λ is 15.5 × 10⁻¹⁶ Ω m² in the ab plane and 11.8 along c, with a harmonic mean of 14.0."]}, "run_times": {"this_property": ["r²SCAN single point with band energies, 13 runs (14 atoms, 160 k-points): from 11 s (bands at 36 k-points) to 56 s (bands at 1,170 k-points) on 16 vCPUs (AMD EPYC), summing to 6.0 min.", "BoltzTraP2, band interpolation and Boltzmann transport, 6 runs (14 atoms, 8 bands): from 5 s (36 irreducible k-points) to 87 s (3,102 irreducible k-points) on 4 vCPUs (AMD EPYC), summing to 2.3 min.", "Together these used 1.8 vCPU-hours."]}}